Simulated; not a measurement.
{"formula": "CdZnSe2", "space_group": "P3m1", "property": "Seebeck coefficient against doping and temperature", "of": {"carriers": "holes"}, "method": {"name": "Boltzmann equation at a constant relaxation time, on HSE06's bands with spin–orbit coupling, as our own script fitted them to its levels and r²SCAN's", "program": "The DFT code and BoltzTraP2 26.3.1", "known_error": "In our only tests with gaps over 1 eV in r²SCAN, on three oxides and TiCoSb, whose gaps reach 2.2 eV, it fell short of all 14 measured coefficients, typically by a third."}, "notes": ["BoltzTraP2 interpolated the bands from 122 k-points that symmetry leaves distinct, and misses further points near the edges by about 1 meV.", "Each mass is that of one parabolic band with as many holes and the same conductivity or Seebeck coefficient.", "The values without an axis are for grains of all orientations side by side.", "While one sign of carrier conducts, the coefficient depends on how the relaxation time changes with energy, and not on its length. The second set of values has scattering in proportion to the density of states, which in doped crystals missed measurements by more, nearly always falling short, and sometimes had the wrong sign.", "Doping only moves the Fermi level in the static crystal's bands, which is crude at 10²¹ per cm³. Phonon drag and polarons are left out, and whether the crystal can be so doped or so heated isn't calculated.", "The remaining notes are on the crystal's structure and ground state.", "The gap in r²SCAN+rVV10 is typically 20 to 30% too narrow, by our tests."], "caution": "Some of these results are doubtful; see the notes after them.", "structure": {"cell": {"a": 4.13, "c": 6.857}, "sites": [["Cd", "1a", 0, 0, 0], ["Zn", "1b", "1/3", "2/3", 0.492], ["Se", "1a", 0, 0, 0.3836], ["Se", "1b", "1/3", "2/3", 0.8476]], "relaxed_in": "r²SCAN+rVV10", "starting_structure": "a calculated one from the Open Quantum Materials Database"}, "values": {"net_doping_per_cm3": [1e+18, 1e+19, 1e+20, 1e+21], "seebeck_coefficient_microvolt_per_K": {"300 K": [418, 232, 108, 41], "600 K": [562, 368, 200, 80], "900 K": [646, 449, 264, 116]}, "seebeck_coefficient_with_scattering_by_density_of_states_microvolt_per_K": {"300 K": [334, 148, 34, 21], "600 K": [454, 261, 103, 40], "900 K": [535, 339, 163, 60]}, "seebeck_coefficient_by_axis_microvolt_per_K": {"a": {"300 K": [412, 226, 102, 43], "600 K": [555, 361, 196, 83], "900 K": [642, 446, 262, 117]}, "c": {"300 K": [466, 279, 139, 33], "600 K": [599, 403, 220, 71], "900 K": [662, 464, 272, 110]}}, "conductivity_over_relaxation_time_1e18_per_ohm_m_s": {"300 K": [0.046, 0.43, 3.0, 25], "600 K": [0.032, 0.32, 2.8, 24], "900 K": [0.028, 0.28, 2.7, 23]}, "conductivity_over_relaxation_time_by_axis_1e18_per_ohm_m_s": {"a": {"300 K": [0.061, 0.56, 3.7, 30], "600 K": [0.041, 0.4, 3.4, 29], "900 K": [0.034, 0.34, 3.2, 28]}, "c": {"300 K": [0.016, 0.16, 1.6, 15], "600 K": [0.016, 0.16, 1.6, 14], "900 K": [0.016, 0.16, 1.6, 14]}}, "undoped_seebeck_coefficient_microvolt_per_K": {"900 K": -705}, "undoped_seebeck_coefficient_with_scattering_by_density_of_states_microvolt_per_K": {"900 K": -916}, "undoped_seebeck_coefficient_by_axis_microvolt_per_K": {"a": {"900 K": -644}, "c": {"900 K": -829}}, "undoped_conductivity_over_relaxation_time_1e18_per_ohm_m_s": {"900 K": 0.00016}, "undoped_conductivity_over_relaxation_time_by_axis_1e18_per_ohm_m_s": {"a": {"900 K": 0.00016}, "c": {"900 K": 0.00016}}, "undoped_carriers_of_each_sign_per_cm3": {"900 K": 760000000000000.0}, "fermi_level_below_the_valence_band_top_eV": {"300 K": [-0.06, 0.0, 0.1, 0.32], "600 K": [-0.2, -0.08, 0.06, 0.31], "900 K": [-0.36, -0.18, 0.01, 0.29]}, "conductivity_mass_in_electron_masses": {"300 K": [0.61, 0.66, 0.93, 1.1], "600 K": [0.87, 0.88, 0.99, 1.2], "900 K": [1.0, 1.0, 1.1, 1.2]}, "seebeck_mass_in_electron_masses": {"300 K": [0.56, 0.59, 0.85, 1.4], "600 K": [0.85, 0.87, 1.0, 1.4], "900 K": [1.1, 1.1, 1.2, 1.4]}, "highest_power_factor_over_relaxation_time_1e10_W_per_m_K2_s": {"300 K": 5.2, "600 K": 17, "900 K": 31}, "doping_at_that_power_factor_per_cm3": {"300 K": 5e+20, "600 K": 6e+20, "900 K": 1e+21}, "seebeck_coefficient_at_that_power_factor_microvolt_per_K": {"300 K": 66, "600 K": 106, "900 K": 116}, "with_a_coefficient_of_at_least_100_microvolt_per_K": {"highest_power_factor_over_relaxation_time_1e10_W_per_m_K2_s": {"300 K": 3.8}, "doping_at_that_power_factor_per_cm3": {"300 K": 1e+20}, "seebeck_coefficient_at_that_power_factor_microvolt_per_K": {"300 K": 101}}, "gap_of_these_bands_eV": 1.62}, "ground_state": {"method": "r²SCAN+rVV10", "program": "dft", "energy_above_hull_meV_per_atom": 29, "magnetic_order": "none"}, "notes_on_the_results": {"notes": ["The bands are r²SCAN's, corrected by a fit to HSE06's own levels at 48 k-points. Near the edges the fit misses a point that is left out of it by about 1 meV, on average.", "The bands have a gap of 1.62 eV, against a gap of 1.15 eV in r²SCAN with spin–orbit coupling.", "Within 0.3 eV of their top, the valence bands have maxima at Γ (one valley) and at Γ (one valley, 0.15 eV lower).", "The undoped values hang on the gap, and the coefficient above all on the assumption that electrons and holes have the same relaxation time. At 900 K they hold only for a perfect crystal, since a real one's defects can outnumber so few carriers. At 900 K the coefficient can be tens of μV/K off, since the sums count no state over 18 kT from the Fermi level. At 300 and 600 K the gap is too wide for the sums to give them.", "The highest power factor is sought among the dopings of 10¹⁷ to 10²¹ per cm³ that give the coefficient the carriers' own sign, and leave the Fermi level within 0.5 eV of the gap. At 900 K it is still rising at one of those limits. At 300 K its coefficient is under 100 μV/K in size, so the carriers' own conduction of heat would leave a poor thermoelectric.", "The remaining notes are on the crystal's structure and ground state.", "Another structure of this formula, one built by analogy in space group I-42d, lies 25 meV per atom below the crystal."]}, "run_times": {"this_property": ["r²SCAN single point, 2 runs (4 atoms): 5 s (144 k-points) and 8 s (450 k-points) on 4 vCPUs (AMD EPYC).", "r²SCAN single point with band energies, 2 runs (4 atoms, 144 k-points): 7 s (bands at 4 k-points) and 10 s (bands at 82 k-points) on 4 vCPUs (AMD EPYC).", "r²SCAN+SOC single point with band energies, 6 runs (4 atoms, 144 k-points): from 12 s (bands at 5 k-points) to 23 s (bands at 51 k-points) on 4 vCPUs (AMD EPYC), summing to 1.8 min.", "Gaussian-process model of a hybrid's correction to the bands, 3 runs: 2 s each on 4 vCPUs (AMD EPYC), summing to 6 s.", "HSE06+SOC single point with band energies, 2 runs (4 atoms, 75 k-points, light settings): 87 s (bands at 16 k-points) and 1.9 min (bands at 20 k-points) on 16 vCPUs (AMD EPYC).", "BoltzTraP2, band interpolation and Boltzmann transport (4 atoms, 10 bands, 122 irreducible k-points): 15 s on 4 vCPUs (AMD EPYC).", "BoltzTraP2, band interpolation and search for valleys (4 atoms, 10 bands, 122 irreducible k-points): 15 s on 4 vCPUs (AMD EPYC).", "Together these used 65 vCPU-minutes."]}}